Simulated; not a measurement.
{"material": "amorphous SiO₂/largely crystalline HfO₂ with an oxide layer of 75% Po and 25% La", "family": "dipole layers between amorphous silica and largely crystalline hafnia", "design": {"dopant": "La", "codopant": "Po", "share": 75}, "added_cations_1e14_per_cm2": {"La": 1.81, "Po": 5.44}, "method": "Learned potentials made this structure. NEP89 quenched the two films, and PET-MAD relaxed them, and then, with every mass set to 25 u, melted the middle of the stack at 5000 K, held it at 3200 K for 4.5 ps, cooled it to 1400 K in 9 ps and then to 100 K, and relaxed it. r²SCAN at 500 eV (PAW, Γ point, dipole correction) then relaxed it for up to 12 steps, towards 0.12 eV/Å. Atoms tagged 0 stayed where the potentials put them, and those tagged 2 moved as one body. The undoped stacks' and crystalline oxides' values were calculated beforehand in the DFT code, with the same PAW files. A threshold shift is the vacuum step of a blank, which is the same stack with a layer of HfO₂, less this stack's.", "check_against_measurements": "This method missed its check: for six elements, differences between mean shifts were 0.32 V off, where 0.25 was allowed and predicting no change gives 0.44. That supports a large change's direction, and not its size. The other quantities are unchecked. No measured shift was compared for Po.", "limits": "There is no silicon channel, gate metal or fixed charge, and the layer was put at the interface by hand. The potentials have no explicit long-range electrostatics. PET-MAD's energies favour large dipoles more than r²SCAN's do, so it probably exaggerates differences between layers. The slab's free faces can set its gap. The melt's height is fixed by an assumed volume for each oxide, which the added thickness mostly repeats.", "note": "This is one small glass. Its step scatters from glass to glass by 0.6 to 1.2 V, depending on the layer, so only the mean of many is a prediction. A state's shares are as the DFT code divides it among the atoms, and another division would give other shares.", "zero_of_the_shifts": "The blank only adds HfO₂ to HfO₂, which should shift nothing, yet its vacuum step lies 0.26 ± 0.05 V from that of the stack with no layer, for an unknown cause. So the zero of these shifts is unsure by about that much, and those from the blank were mostly more negative than the measured ones.", "threshold_shift_of_all_cells_V": {"mean": -0.697, "standard_error": 0.066, "cells": 127, "mean_from_the_stack_with_no_layer": -0.438}, "r2SCAN": {"vacuum_step_hafnia_less_silica_eV": -1.218, "slab_gap_eV": 2.894, "highest_filled_state_shares": {"O": 0.95, "Si": 0.0, "Hf": 0.04, "Po": 0.01, "La": 0.0}, "lowest_empty_state_shares": {"O": 0.48, "Si": 0.01, "Hf": 0.02, "Po": 0.48, "La": 0.01}, "threshold_shift_V": -0.326, "largest_force_left_eV_per_angstrom": 0.115, "dopants": {"La": {"effective_coordination_number": 5.59, "oxygen_bond_angstrom": 2.456, "share_of_its_oxygens_on_Si": 0.08, "share_of_its_oxygens_on_Hf": 0.62}, "Po": {"effective_coordination_number": 3.83, "oxygen_bond_angstrom": 2.093, "share_of_its_oxygens_on_Si": 0.3, "share_of_its_oxygens_on_Hf": 0.45}}, "Si_O_Si_bridges": 44, "oxygens_on_one_Si": 8, "O_O_bonds": 0}, "structure_from_the_learned_potentials": {"cell_angstrom": [10.5, 10.5, 30.0], "elements": "O Si Si Si O O O Si O O O O O O O Si O O Si Si O O Si O O Si O O Si O Si O Si O Si O O O Si O O O O O Si Si O O O Si O O O O Si O O Si O O O O O Si O Si O Si Si Si O O O O O Hf O Hf O O Hf Hf Hf Hf Hf O O O Hf O O O O Hf O Hf O O O O O O O O O O O O O Hf O Hf Hf O Hf Hf O O O O Hf Hf O O O Hf O O Hf O Hf Hf Hf O O O Hf O O O O Hf O O O O O O Po La O O O Po O Po O O Po O La Po Po O O O O", "tags": "11101010011010101100010010001110100001111110111101101010100001010011101011112111111121212122222122121222122212212221111121112221112222112212212111111111111111111111111", "positions_angstrom": [[0.229, 8.344, 13.509], [5.778, 9.675, 10.219], [1.053, 7.713, 12.288], [6.634, 8.382, 7.686], [5.707, 1.993, 12.271], [3.826, 2.789, 9.001], [9.265, 10.288, 11.38], [9.465, 2.589, 8.453], [0.504, 2.255, 7.99], [7.494, 4.269, 15.856], [0.071, 7.766, 10.994], [0.215, 10.23, 7.947], [6.7, 10.042, 11.477], [9.564, 5.928, 6.266], [5.001, 0.586, 10.064], [0.152, 10.073, 6.312], [2.094, 4.15, 10.766], [7.249, 4.092, 11.444], [8.408, 1.641, 6.017], [4.251, 2.934, 7.461], [5.741, 6.997, 7.688], [4.184, 10.329, 12.508], [5.97, 5.375, 7.608], [7.142, 5.053, 6.545], [6.152, 6.342, 11.466], [5.689, 0.572, 6.279], [8.088, 7.968, 7.142], [10.138, 7.206, 8.576], [10.26, 1.072, 11.083], [1.554, 6.168, 12.473], [7.025, 5.397, 10.46], [8.391, 1.663, 7.651], [3.432, 3.312, 10.498], [6.766, 9.087, 9.128], [2.854, 0.858, 6.324], [1.548, 0.157, 5.652], [4.211, 0.313, 5.609], [1.069, 0.698, 10.157], [9.844, 6.65, 10.06], [7.86, 8.048, 12.459], [4.682, 4.12, 11.13], [7.914, 10.225, 13.742], [10.384, 5.234, 10.634], [4.683, 4.481, 7.162], [8.052, 9.649, 12.23], [4.035, 8.773, 12.084], [5.057, 7.995, 13.072], [9.451, 2.146, 10.062], [3.076, 2.492, 6.399], [5.841, 3.627, 12.175], [0.402, 3.997, 13.026], [6.43, 4.784, 9.044], [8.247, 6.382, 10.076], [9.149, 4.119, 8.057], [6.474, 7.211, 12.809], [2.651, 0.53, 7.935], [4.618, 8.59, 10.573], [9.586, 7.378, 7.043], [9.504, 0.503, 5.618], [8.792, 3.213, 5.618], [6.974, 1.133, 5.428], [3.244, 1.983, 11.398], [6.045, 9.573, 6.773], [4.554, 1.074, 11.569], [5.433, 1.809, 7.315], [8.686, 4.574, 6.563], [0.378, 1.453, 12.507], [8.455, 1.006, 14.554], [0.98, 4.804, 11.756], [1.196, 0.878, 8.568], [9.991, 0.585, 14.966], [10.424, 8.464, 6.146], [8.429, 2.782, 20.949], [3.679, 5.495, 19.709], [3.258, 10.476, 18.594], [5.643, 5.446, 15.539], [10.223, 1.306, 22.757], [3.025, 3.759, 20.447], [4.991, 8.0, 20.862], [8.843, 4.724, 19.246], [4.889, 1.452, 18.923], [10.232, 3.611, 20.389], [10.26, 9.229, 20.302], [6.828, 9.517, 20.486], [6.723, 5.085, 24.145], [5.399, 8.935, 16.454], [4.974, 9.037, 24.51], [7.615, 1.081, 15.95], [4.975, 7.669, 23.039], [6.815, 6.478, 14.2], [3.219, 3.834, 22.56], [6.723, 6.553, 22.751], [10.226, 3.834, 22.562], [10.223, 5.083, 24.148], [3.221, 1.305, 22.754], [6.798, 3.862, 20.408], [4.97, 3.788, 24.51], [1.476, 9.034, 24.511], [8.438, 7.802, 20.835], [10.222, 6.553, 22.755], [5.776, 6.074, 17.388], [1.475, 3.787, 24.522], [1.472, 0.976, 24.572], [8.473, 0.98, 24.571], [1.496, 10.395, 20.474], [8.469, 6.232, 24.569], [6.73, 3.832, 22.562], [4.974, 0.978, 24.564], [6.782, 8.196, 18.853], [4.974, 2.419, 23.038], [6.73, 9.082, 22.556], [1.346, 1.022, 18.637], [1.472, 7.668, 23.037], [1.472, 6.23, 24.569], [8.474, 7.67, 23.037], [1.741, 6.595, 19.245], [10.451, 10.091, 18.489], [3.112, 2.507, 18.93], [10.354, 7.358, 19.155], [1.42, 2.553, 20.973], [10.223, 10.33, 24.142], [3.272, 9.327, 20.378], [6.693, 0.222, 18.626], [8.292, 2.362, 13.703], [3.225, 6.554, 22.755], [6.725, 10.334, 24.141], [10.225, 9.083, 22.555], [4.996, 0.101, 20.52], [8.407, 6.715, 19.066], [10.16, 6.038, 15.162], [1.472, 2.421, 23.046], [8.475, 2.423, 23.044], [3.222, 10.33, 24.141], [8.478, 3.788, 24.521], [4.964, 2.911, 20.846], [6.411, 2.911, 18.709], [3.222, 5.082, 24.146], [6.727, 1.304, 22.752], [3.894, 6.554, 15.362], [4.975, 6.23, 24.572], [8.476, 9.037, 24.512], [5.064, 6.793, 19.071], [3.222, 9.082, 22.554], [1.662, 7.885, 20.898], [1.235, 4.985, 20.307], [8.595, 10.329, 20.582], [4.332, 3.867, 15.944], [1.549, 1.012, 16.601], [9.996, 8.011, 15.467], [8.432, 2.749, 17.474], [6.6, 5.776, 19.997], [8.567, 7.412, 17.149], [3.338, 1.235, 14.615], [2.065, 5.73, 15.556], [2.466, 8.48, 12.144], [1.005, 1.91, 14.553], [4.803, 1.185, 16.911], [5.622, 4.15, 13.671], [7.184, 9.427, 17.09], [1.497, 7.793, 15.964], [3.267, 9.797, 16.315], [5.046, 2.172, 15.121], [8.862, 4.354, 14.215], [10.077, 3.321, 15.546], [3.294, 7.92, 18.775], [10.438, 2.504, 18.742], [1.823, 5.554, 17.512]]}, "structure_after_r2SCAN": {"cell_angstrom": [10.5, 10.5, 30.0], "elements": "O Si Si Si O O O Si O O O O O O O Si O O Si Si O O Si O O Si O O Si O Si O Si O Si O O O Si O O O O O Si Si O O O Si O O O O Si O O Si O O O O O Si O Si O Si Si Si O O O O O Hf O Hf O O Hf Hf Hf Hf Hf O O O Hf O O O O Hf O Hf O O O O O O O O O O O O O Hf O Hf Hf O Hf Hf O O O O Hf Hf O O O Hf O O Hf O Hf Hf Hf O O O Hf O O O O Hf O O O O O O Po La O O O Po O Po O O Po O La Po Po O O O O", "tags": "11101010011010101100010010001110100001111110111101101010100001010011101011112111111121212122222122121222122212212221111121112221112222112212212111111111111111111111111", "positions_angstrom": [[0.316, 8.417, 13.472], [5.784, 9.714, 10.195], [1.073, 7.727, 12.246], [6.634, 8.382, 7.686], [5.684, 2.014, 12.255], [3.826, 2.789, 9.001], [9.267, 10.269, 11.266], [9.465, 2.589, 8.453], [0.504, 2.255, 7.99], [7.448, 4.326, 15.799], [0.063, 7.76, 10.981], [0.215, 10.23, 7.947], [6.696, 10.074, 11.463], [9.564, 5.928, 6.266], [4.999, 0.618, 10.046], [0.152, 10.073, 6.312], [2.102, 4.189, 10.74], [7.269, 4.093, 11.405], [8.408, 1.641, 6.017], [4.251, 2.934, 7.461], [5.741, 6.997, 7.688], [4.169, 10.337, 12.467], [5.97, 5.375, 7.608], [7.142, 5.053, 6.545], [6.162, 6.346, 11.438], [5.689, 0.572, 6.279], [8.088, 7.968, 7.142], [10.138, 7.206, 8.576], [10.254, 1.077, 11.062], [1.537, 6.176, 12.466], [7.036, 5.402, 10.435], [8.391, 1.663, 7.651], [3.428, 3.335, 10.481], [6.766, 9.087, 9.128], [2.854, 0.858, 6.324], [1.548, 0.157, 5.652], [4.211, 0.313, 5.609], [1.081, 0.719, 10.158], [9.844, 6.646, 10.048], [7.887, 8.061, 12.385], [4.682, 4.137, 11.115], [7.99, 10.236, 13.668], [10.37, 5.231, 10.629], [4.683, 4.481, 7.162], [8.076, 9.66, 12.153], [4.05, 8.782, 12.031], [5.088, 8.024, 13.014], [9.452, 2.168, 10.061], [3.076, 2.492, 6.399], [5.86, 3.642, 12.132], [0.415, 3.986, 12.997], [6.43, 4.784, 9.044], [8.249, 6.388, 10.055], [9.149, 4.119, 8.057], [6.499, 7.244, 12.754], [2.651, 0.53, 7.935], [4.634, 8.615, 10.525], [9.586, 7.378, 7.043], [9.504, 0.503, 5.618], [8.792, 3.213, 5.618], [6.974, 1.133, 5.428], [3.23, 2.014, 11.392], [6.045, 9.573, 6.773], [4.534, 1.096, 11.545], [5.433, 1.809, 7.315], [8.686, 4.574, 6.563], [0.281, 1.417, 12.53], [8.448, 1.059, 14.467], [0.979, 4.81, 11.74], [1.196, 0.878, 8.568], [9.949, 0.685, 15.021], [10.424, 8.464, 6.146], [8.448, 2.979, 20.795], [3.685, 5.728, 19.597], [3.269, 10.696, 18.522], [5.618, 5.544, 15.469], [10.244, 1.524, 22.61], [3.041, 3.987, 20.313], [4.997, 8.206, 20.713], [8.818, 4.914, 19.138], [4.899, 1.676, 18.83], [10.248, 3.84, 20.259], [10.265, 9.426, 20.167], [6.853, 9.72, 20.352], [6.744, 5.303, 23.999], [5.388, 9.188, 16.26], [4.995, 9.255, 24.363], [7.516, 1.142, 15.81], [4.995, 7.887, 22.893], [6.855, 6.544, 14.16], [3.24, 4.052, 22.413], [6.744, 6.77, 22.604], [10.247, 4.052, 22.416], [10.243, 5.301, 24.002], [3.242, 1.523, 22.608], [6.829, 4.082, 20.275], [4.991, 4.005, 24.364], [1.496, 9.251, 24.365], [8.452, 8.017, 20.686], [10.243, 6.771, 22.609], [5.788, 6.244, 17.276], [1.496, 4.004, 24.376], [1.493, 1.194, 24.426], [8.494, 1.198, 24.424], [1.506, 10.594, 20.372], [8.49, 6.449, 24.422], [6.751, 4.05, 22.416], [4.995, 1.196, 24.418], [6.782, 8.399, 18.708], [4.994, 2.636, 22.892], [6.751, 9.3, 22.41], [1.367, 1.256, 18.585], [1.493, 7.886, 22.89], [1.493, 6.448, 24.423], [8.494, 7.888, 22.891], [1.746, 6.804, 19.1], [10.453, 10.333, 18.384], [3.138, 2.739, 18.794], [10.359, 7.558, 19.01], [1.436, 2.76, 20.804], [10.244, 10.548, 23.996], [3.286, 9.526, 20.262], [6.744, 0.447, 18.461], [8.278, 2.418, 13.633], [3.246, 6.772, 22.608], [6.746, 10.551, 23.995], [10.246, 9.3, 22.409], [5.028, 0.303, 20.392], [8.402, 6.898, 18.929], [10.098, 6.096, 15.04], [1.493, 2.639, 22.899], [8.496, 2.64, 22.897], [3.243, 10.548, 23.995], [8.499, 4.006, 24.374], [4.982, 3.119, 20.696], [6.41, 3.133, 18.573], [3.243, 5.3, 24.0], [6.748, 1.522, 22.605], [3.879, 6.697, 15.28], [4.996, 6.448, 24.426], [8.497, 9.254, 24.366], [5.07, 7.002, 18.952], [3.243, 9.3, 22.408], [1.695, 8.081, 20.743], [1.247, 5.207, 20.175], [8.607, 10.542, 20.442], [4.209, 4.016, 15.762], [1.581, 1.189, 16.543], [9.948, 8.05, 15.361], [8.419, 2.754, 17.438], [6.604, 5.994, 19.881], [8.578, 7.523, 17.01], [3.253, 1.343, 14.493], [2.083, 5.842, 15.499], [2.498, 8.45, 12.056], [0.958, 2.0, 14.519], [4.765, 1.379, 16.819], [5.693, 4.213, 13.611], [7.156, 9.623, 16.947], [1.419, 7.865, 15.958], [3.209, 9.876, 16.329], [4.937, 2.275, 15.029], [8.808, 4.394, 14.203], [10.04, 3.408, 15.515], [3.305, 8.141, 18.588], [10.451, 2.733, 18.608], [1.874, 5.63, 17.432]]}, "run_times": ["melt and quench of 2 cells with the learned potential PET-MAD, 64 runs (167 atoms): 2,121 to 5,614 s each on 4 vCPUs (AMD EPYC, Intel Xeon).", "r²SCAN relaxation, 128 runs (167 atoms): 525 to 2,650 s each on 16 vCPUs (AMD EPYC, Intel Xeon).", "HSE06 single point, 4 runs (167 atoms): 605 to 1,013 s each on 16 vCPUs (AMD EPYC)."]}